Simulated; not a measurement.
{"formula": "HfO2", "space_group": "Pca2_1", "property": "point defect", "of": {"defect": "Li on Hf's site"}, "method": {"name": "HSE06 supercell at one k-point, with the atoms relaxed from where r²SCAN left them after a search in PBEsol, and corrected for its size, with r²SCAN's changes of energy in a larger supercell of 192 atoms", "program": "VASP 6.6.1, with our DFT code for the band gap and the permittivities, and pydefect 0.10.1 for the correction", "known_error": "This sort of defect wasn't checked systematically, but donors' levels deeper than 0.1 eV were 0.3 eV from measured ones on average, and anion vacancies' 0.5 eV; those tests had no larger supercell and no relaxation in the hybrid. This method failed a later check on impurities of many sorts, though it would have passed without the cases in Ge. It missed 11 of 52 measured levels, and we allowed at most a fifth. With each missed one put at a band edge, it was off by 17% of the gap on average, and a guess of mid-gap by 24%. That leaves out 54 more, which it hadn't settled or hadn't been run for. Of the 33 in hosts other than Ge it missed 2, and was off by 9%, against that guess's 24%."}, "notes": ["Charges from +3 to −3 were calculated, in a supercell of 96 atoms whose images lie 10.5 Å apart. There, at one mean-value k-point, away from Γ, VASP relaxed 83 defect structures with PBEsol, and then, with r²SCAN, the best at each charge that the defect held. A relaxation stops, often at its first step in the second functional, once it is predicted to gain under 4 meV more in the first or 8 meV in the second, and that gain is counted. One that runs out of steps may have up to 50 meV left. The size correction (after Kumagai and Oba) uses a static permittivity of 19 to 24 by axis.", "VASP then relaxed the perfect cell and seven of the defect's structures in HSE06, on the same lattice. The perfect cell's atoms moved by up to 0.01 Å, which gained 0.02 eV, and the defect's structures were given the same moves beforehand. The valence-band top is the perfect cell's highest level, moved by r²SCAN's step from its k-point to the true top, and the gap of 6.1 eV is HSE06's by our DFT code. These values leave out spin–orbit coupling, which narrows the ground state's gap by 0.05 eV.", "This Li has no valence electron left to give once the defect's charge is −3, so at −1 and +1 the further holes are on the host's atoms. Only the nearest neighbours are listed, so longer bonds may be left out.", "The remaining notes are on the crystal's structure and ground state.", "The gap in r²SCAN is typically 20 to 30% too narrow, by our tests."], "caution": "Some of these results are doubtful; see the notes after them.", "structure": {"cell": {"a": 5.247, "b": 5.031, "c": 5.06}, "sites": [["Hf", "4a", 0.0325, 0.233, 0], ["O", "4a", 0.133, 0.43, 0.3602], ["O", "4a", 0.2321, 0.9611, 0.7499]], "relaxed_in": "r²SCAN", "starting_structure": "a calculated one from the Materials Project"}, "values": {"host_band_gap_eV": 6.08, "stable_charges": [2, 1, 0, -1, -3], "further_charges_may_be_stable": true, "transition_levels": [{"charges": "+2/+1", "above_valence_band_eV": 0.36, "below_conduction_band_eV": 5.72}, {"charges": "+1/0", "above_valence_band_eV": 1.0, "below_conduction_band_eV": 5.09}, {"charges": "0/-1", "above_valence_band_eV": 1.02, "below_conduction_band_eV": 5.07}, {"charges": "-1/-3", "above_valence_band_eV": 1.72, "below_conduction_band_eV": 4.37}]}, "ground_state": {"method": "r²SCAN", "program": "our DFT code", "energy_above_hull_meV_per_atom": 20, "magnetic_order": "none"}, "notes_on_the_results": {"notes": ["With r²SCAN, VASP also relaxed the states that are stable or nearly so in a larger supercell, of 192 atoms whose images lie 14.3 Å apart, and corrected them likewise. That changed their energies by +0.04 eV at +2, −0.02 eV at +1, −0.01 eV at 0, +0.01 eV at −1, +0.04 eV at −2 and +0.08 eV at −3. HSE06 wasn't run in that cell, and its energies at those charges are given the same changes.", "As the Fermi level rises through the gap, the defect's charge goes from +2 to +1, then 0, then −1, then −3. (+2/+1) lies 0.36 eV above the valence-band top and 5.72 eV below the conduction-band bottom. (+1/0) lies 1.00 eV above the valence-band top and 5.09 eV below the conduction-band bottom. (0/−1) lies 1.02 eV above the valence-band top and 5.07 eV below the conduction-band bottom. (−1/−3) lies 1.72 eV above the valence-band top and 4.37 eV below the conduction-band bottom. It takes more than one electron at once (negative U), and there the charge −2 lies 0.35 eV higher.", "Counting from the valence-band top, the study from r²SCAN's energies, in the same gap, has (+1/0) at 0.80 eV; (0/−1) at 0.98 eV; (−1/−3) at 1.56 eV.", "At a charge of −3, it has 5 O at 2.01 to 2.39 Å, where Hf had 7 O at 2.03 to 2.25 Å (of which 2 O are now 2.68 Å away), and lies 0.3 Å off the site. At a charge of −1, it has 4 O at 1.94 to 2.22 Å, where Hf had 7 O at 2.03 to 2.25 Å (of which 3 O are now 2.39 to 2.59 Å away), and lies 0.3 Å off the site, and one O atom has moved 1.0 Å off its site, and two O have formed a bond of 1.48 Å. At a charge of 0, with one unpaired electron and 62% of the atoms' spin on one O, it has 4 O at 1.86 to 2.04 Å, where Hf had 7 O at 2.03 to 2.25 Å (of which 3 O are now 2.37 to 2.68 Å away), and lies 0.5 Å off the site, and one O atom has moved 1.2 Å off its site, and two O have formed a bond of 1.33 Å. At a charge of +1, it has 6 O at 1.93 to 2.23 Å, where Hf had 7 O at 2.03 to 2.25 Å (of which 1 O is now 2.47 Å away), and lies 0.5 Å off the site, and one O atom has moved 1.4 Å off its site, and two O have formed a bond of 1.43 Å. At a charge of +2, with one unpaired electron and 68% of the atoms' spin on one O, it has 6 O at 1.93 to 2.33 Å, where Hf had 7 O at 2.03 to 2.25 Å (of which 1 O is now 2.46 Å away), and lies 0.5 Å off the site, and one O atom has moved 1.4 Å off its site, and two O have formed a bond of 1.43 Å.", "At a charge of +3 the run of a structure that isn't among the stable ones in r²SCAN didn't finish soundly, and is left out.", "The defect's own relaxation in HSE06 gained 0.45 eV at +2, 0.07 eV at +1, 0.26 eV at 0, 0.04 eV at −1, 0.06 eV at −2 and 0.01 eV at −3.", "The following capture's numbers are only for information, and aren't settled, since one of its two states isn't counted as stable. At a charge of −1 the defect can capture an electron from the conduction-band bottom, which frees 4.02 eV. The atoms then move, by 5.9 amu^½ Å in mass-weighted distance, and give 4.02 eV to phonons, which is more than that, so it gives off no light. Of that relaxation, 0.31 eV is the correction for the cell's size, mostly for the ions' polarisation beyond it. The motion and its forces are only those within the cell. By the forces that set off that motion, the phonons' mean energy is 51 meV, and so the Huang–Rhys factor is 79. The two states' parabolas cross 0.00 eV up, which is the classical barrier to capture without light. Any error in HSE06's gap passes into these energies. This capture is at the level (−1/−2), 2.07 eV above the valence-band top and 4.02 eV below the conduction-band bottom. That isn't among the levels above, since the state at a charge of −2 misses being stable by 0.35 eV where it comes nearest. In that state, with one unpaired electron and 77% of the atoms' spin on one O, it has 5 O at 2.05 to 2.31 Å, where Hf had 7 O at 2.03 to 2.25 Å (of which 2 O are now 2.56 to 2.67 Å away), and lies 0.3 Å off the site.", "The charge 0 is stable by only 0.01 eV, which is within this method's error, so it may not be stable at all. In the study in r²SCAN, the last hole at a charge of +2 is bound hardly more deeply, if at all, than one that traps itself in the perfect crystal, which gains 0.57 eV with its self-interaction avoided. So it may belong or pass to the host, and that charge may not be stable. HSE06 often makes so wide a gap too narrow, by a few tenths of an eV or, in the widest, by over 2 eV, so levels may lie further from one edge or both than is given, and one just inside the true gap may be missed.", "The functionals r²SCAN, HSE06 and DD-RSH-CAM agree that this defect can turn positive (a donor level) or negative (an acceptor level), but not on its charges: in r²SCAN it is stable at a charge of +1, 0, −1 and −3; in HSE06 and DD-RSH-CAM at +2, +1, 0, −1 and −3. A level counts here however deep it is, and needn't dope the crystal. Further charges may be stable in HSE06 and DD-RSH-CAM. Of the levels that can be compared, (+2/+1) differs most: HSE06 and DD-RSH-CAM put it 6% and 18% of the way up their gaps, and differ by 12% of the gap. These results aren't independent: each hybrid starts from r²SCAN's structures and spins and tries no other charge, and r²SCAN takes HSE06's band edges.", "Across a series of dopants on Hf's site in this crystal, r²SCAN, HSE06 and DD-RSH-CAM mostly agree on the trend of the levels that all three give as values. Among 10 dopants, 29 pairs of those levels have the same charges and lie at least 5% of the gap apart in some functional, and all three put 26 of these pairs in the same order. That leaves out any level that one of them doesn't settle, on which they may agree less. On whether a dopant can turn positive, negative, both or neither anywhere in the gap, they agree for 10 of the 10 whose stable charges all three give.", "The remaining notes are on the crystal's structure and ground state.", "The crystal lies 20 meV per atom above another structure of this formula, a measured one (COD 1528988) in space group P2_1/c."]}, "run_times": {"this_property": ["Our DFT code, r²SCAN single point (12 atoms, 96 k-points): 13 s on 4 vCPUs (AMD EPYC).", "Our DFT code, HSE06 single point with band energies (12 atoms, 36 k-points, bands at 10 k-points): 60 s on 16 vCPUs (AMD EPYC).", "Our DFT code, r²SCAN single point with band energies (12 atoms, 128 k-points, bands at 4 k-points): 17 s on 4 vCPUs (AMD EPYC).", "Our DFT code, r²SCAN DFPT Γ-point phonons, permittivity and Born charges with their ground state (12 atoms, 96 k-points, further k-points of its own for the field's response): 32 s on 16 vCPUs (AMD EPYC).", "pydefect, finite-size charge corrections, 97 runs: 2 to 4 s each on 4 vCPUs, summing to 3.9 min.", "Its runs, timed or not, include those on the perfect crystal, and the semilocal search for the defect's structures."]}}